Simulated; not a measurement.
{"formula": "Hf6CoSn2", "space_group": "P-62m", "property": "Mössbauer parameters", "of": {"nucleus": "119Sn"}, "method": {"name": "r²SCAN", "program": "dft", "known_error": "In our tests its isomer shifts missed 27 measured ones by 0.12 mm/s on average, and its splittings were typically a quarter off, and too large for tin(II)."}, "notes": ["The parameters are for atoms at rest. Velocities are for the γ ray of 23.87 keV. The splitting has the sign of eQVzz, for the excited level's tabulated quadrupole moment Q of −132 mb (Stone, IAEA, INDC(NDS)-0833, 2021).", "The isomer shift is against CaSnO₃ or SnO₂, from the density at the nucleus by a straight line that is fitted to the measured shifts of 27 sites. How well it ranks similar crystals hasn't been tested.", "Spin–orbit coupling is left out, which can move the gradients at and beside Hf and Sn. In our tests it moved some heavy elements' by next to nothing, and Bi's in Bi₂Se₃ by over half."], "structure": {"cell": {"a": 7.91, "c": 3.412}, "sites": [["Hf", "3f", 0.3916, 0, 0], ["Hf", "3g", 0.7598, 0, 0.5], ["Co", "1a", 0, 0, 0], ["Sn", "2d", "1/3", "2/3", 0.5]], "relaxed_in": "r²SCAN", "starting_structure": "a calculated one from the Open Quantum Materials Database"}, "values": {"sites": {"Sn": {"isomer_shift_mm_per_s": 1.67, "quadrupole_splitting_mm_per_s": -1.29, "Vzz_1e21_V_per_m2": 15.6, "asymmetry": 0, "Vzz_axis": "along c"}}}, "ground_state": {"method": "r²SCAN", "program": "dft", "energy_above_hull_meV_per_atom": 0, "magnetic_order": "none"}, "notes_on_the_results": {"notes": ["By Löwdin's projections, Sn's valence shell holds 1.28 s and 3.11 p electrons, of which the p orbital along the axis of Vzz holds 0.91 electrons, and the two across it 1.10 each on average. These counts move charge from anions to cations, so they compare only between sites with like neighbours, and to about 0.03 electron. In our tests an imbalance of under 0.2 electron followed the gradient poorly. In a few test crystals an s electron was worth about +3.6 mm/s of shift, and a p electron −0.4."]}, "run_times": {"this_property": ["r²SCAN single point with electric field gradients (9 atoms, 2,904 k-points): 56 s on 16 vCPUs (AMD EPYC).", "r²SCAN single point with electric field gradients (9 atoms, 1,216 k-points): 99 s on 4 vCPUs (AMD EPYC).", "r²SCAN single point (9 atoms, 735 k-points): 59 s on 4 vCPUs (AMD EPYC).", "Together these used 25 vCPU-minutes."]}}